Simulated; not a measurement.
{"formula": "Gd3Ni19B10", "space_group": "C2/m", "property": "magnetic ground state among collinear orders", "method": {"name": "r²SCAN", "program": "dft", "known_error": "On compounds whose moments are Gd's in our tests, it told rightly whether a magnet has a net moment or is an antiferromagnet in 74 of 88, and gave a net moment to 14 of the 68 antiferromagnets. Its competing phases and elements may have used any of our builds. Put on one zero, their energies agreed within 0.13 meV per atom in nine of ten, but about one magnetic run in fifty ended in another state."}, "notes": ["The moments are spins alone, and a site's is that within a sphere whose radius is about 0.4 of its atom's shortest bond.", "A label such as Gd1 counts that element's sites, in the structure's order.", "The polarisation is averaged over about 0.1 eV.", "r²SCAN can choose the wrong magnetic order in a metal."], "caution": "Some of these results are doubtful; see the notes after them.", "values": {"magnetic_order": "ferromagnetic", "kind_of_order_is_decided_in_this_method": false, "net_moment_μB_per_formula_unit": 21.38, "magnetisation_T": 0.76, "site_moments_μB": {"Gd1": 7.0, "Gd2": 7.0}, "spin_polarisation_at_fermi_level_percent": 3, "list_of_orders": [{"order": "parallel spins", "energy_meV_per_magnetic_atom": 0}, {"order": "spins opposed in none of the Gd2–Gd2 pairs at 3.53 Å, none of the Gd1–Gd2 pairs at 5.14 Å and all at 5.44 Å", "energy_meV_per_magnetic_atom": 0.6}, {"order": "spins opposed in none of the Gd2–Gd2 pairs at 3.53 Å, all of the Gd1–Gd2 pairs at 5.14 Å and all at 5.44 Å", "energy_meV_per_magnetic_atom": 1.8}, {"order": "spins opposed in all of the Gd2–Gd2 pairs at 3.53 Å, half of the Gd1–Gd2 pairs at 5.14 Å and none at 5.44 Å", "energy_meV_per_magnetic_atom": 2.4}]}, "structure": {"cell": {"a": 13.064, "b": 8.705, "c": 5.746, "beta": 91.42}, "sites": [["Gd", "2a", 0, 0, 0], ["Gd", "4i", 0.3748, 0, 0.6099], ["Ni", "2c", 0, 0, 0.5], ["Ni", "4i", 0.163, 0, 0.6993], ["Ni", "4i", 0.1843, 0, 0.2697], ["Ni", "4i", 0.3784, 0, 0.1227], ["Ni", "8j", 0.0297, 0.2573, 0.6987], ["Ni", "8j", 0.1285, 0.2501, 0.0739], ["Ni", "8j", 0.2182, 0.2631, 0.6991], ["B", "4g", 0, 0.3804, 0], ["B", "8j", 0.1186, 0.1807, 0.4305], ["B", "8j", 0.2453, 0.1032, 0.9737]], "relaxed_in": "r²SCAN", "starting_structure": "a calculated one from the Materials Project"}, "ground_state": {"method": "r²SCAN", "program": "dft", "energy_above_hull_meV_per_atom": 20}, "notes_on_the_results": {"notes": ["By their coarse meshes of k-points, the list's energies can be several meV off.", "The magnetic order is undecided, since the lowest states are too close to rank with confidence. One of them has opposed spins and no net moment, and the values are for another.", "This is the lowest state found from 13 collinear starts. The list's distances and energies, per Gd, are from rougher runs with fewer k-points, on the structure relaxed from parallel spins. With the full k-points, and relaxed only where that promised a gain, the best other state lies 0.1 meV per Gd higher. The list leaves out further states, from +1.8 up."]}}